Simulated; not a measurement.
{"formula": "Ti6InAl5", "space_group": "Immm", "property": "electric field gradients and quadrupole couplings", "method": {"name": "r²SCAN", "program": "dft", "known_error": "In our tests on 74 crystals, none a known magnet or with a U, 83 quadrupole couplings lay typically 10% from the measured ones, but small ones can be far off, and in four salts with nearly degenerate d orbitals Fe's Mössbauer splittings were mostly 1.6 to 3 times too large."}, "notes": ["The gradients are for atoms at rest. Vzz is the tensor's principal value of largest size. A coupling is the size of eQVzz/h, for the isotope's tabulated quadrupole moment Q (Stone, IAEA, INDC(NDS)-0833, 2021). A site's number counts its element's sites in the structure's order.", "Spin–orbit coupling is left out, which can move the gradients at and beside In. In our tests it moved some heavy elements' by next to nothing, and Bi's in Bi₂Se₃ by over half.", "The gradients are those of the magnetic state, whose order, uneven filling of the orbitals or slight distortion can give a site a gradient or an asymmetry that the structure's symmetry forbids. Where it makes a site's atoms differ, the largest is given. An NQR line leaves out the hyperfine field of that order, which would split it."], "caution": "Some of these results are doubtful; see the notes after them.", "values": {"sites": {"Ti1": {"Vzz_1e21_V_per_m2": 2.88, "asymmetry": 0.04, "isotope": "49Ti", "quadrupole_coupling_size_MHz": 17.2, "highest_NQR_line_MHz": 3.69}, "Ti2": {"Vzz_1e21_V_per_m2": 2.83, "asymmetry": 0.01, "isotope": "49Ti", "quadrupole_coupling_size_MHz": 16.9, "highest_NQR_line_MHz": 3.62}, "In": {"Vzz_1e21_V_per_m2": -11.3, "asymmetry": 0.01, "isotope": "115In", "quadrupole_coupling_size_MHz": 211, "highest_NQR_line_MHz": 35.1}, "Al1": {"Vzz_1e21_V_per_m2": -2.55, "asymmetry": 0.19, "Vzz_axis": "along b", "isotope": "27Al", "quadrupole_coupling_size_MHz": 9.03, "highest_NQR_line_MHz": 2.69}, "Al2": {"Vzz_1e21_V_per_m2": -2.51, "asymmetry": 0.16, "Vzz_axis": "along b", "isotope": "27Al", "quadrupole_coupling_size_MHz": 8.89, "highest_NQR_line_MHz": 2.65}, "Al3": {"Vzz_1e21_V_per_m2": -2.35, "asymmetry": 0.11, "Vzz_axis": "along b", "isotope": "27Al", "quadrupole_coupling_size_MHz": 8.34, "highest_NQR_line_MHz": 2.5}}}, "structure": {"cell": {"a": 4.01, "b": 8.248, "c": 12.012}, "sites": [["Ti", "4g", 0, 0.2634, 0], ["Ti", "8l", 0, 0.241, 0.3316], ["In", "2b", 0, 0.5, 0.5], ["Al", "2c", 0.5, 0.5, 0], ["Al", "4i", 0, 0, 0.1686], ["Al", "4j", 0.5, 0, 0.3305]], "relaxed_in": "r²SCAN", "starting_structure": "a guess, made by putting other elements into another crystal's structure, and relaxing or resizing it with learned potentials"}, "ground_state": {"method": "r²SCAN", "program": "dft", "energy_above_hull_meV_per_atom": 5, "magnetic_order": "antiferromagnetic", "kind_of_order_is_decided_in_this_method": false}, "notes_on_the_results": {"notes": ["By Löwdin's projections, Al1's p orbital along the axis of Vzz holds 1.00 electrons, and the two across it 0.76 each on average; Al2's p orbital along the axis of Vzz holds 1.00 electrons, and the two across it 0.75 each on average; Al3's p orbital along the axis of Vzz holds 1.00 electrons, and the two across it 0.77 each on average. These counts move charge from anions to cations, so they compare only between sites with like neighbours, and to about 0.03 electron. In our tests such counts followed large changes of a gradient, but not always those of about 10%.", "At Ti1, Ti2 and In, a coarser mesh of k-points may change the gradient by up to a quarter, or by 0.04 × 10²¹ V/m² where it is small.", "The remaining notes are on the crystal's structure and ground state.", "The magnetic order is undecided, since the lowest states are too close to rank with confidence. Only some starts reach its moments, and DFT often gives such a metal moments that the real one lacks, so this one's may not be real."]}, "run_times": {"this_property": ["r²SCAN single point with electric field gradients, 2 runs (12 atoms, spin-polarised): 85 s (432 k-points) and 2.3 min (1,080 k-points) on 16 vCPUs (AMD EPYC).", "r²SCAN single point (12 atoms, 432 k-points, spin-polarised): 82 s on 16 vCPUs (AMD EPYC).", "Together these used 82 vCPU-minutes."]}}